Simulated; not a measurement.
{"formula": "RbNaAg2Br4", "space_group": "I222", "property": "band gap", "method": {"name": "HSE06, without phonons or spin–orbit coupling, but for the values that name the coupling", "program": "dft", "known_error": "In our tests on 80 compounds of Cu or Ag, HSE06 missed the measured gap by 0.35 eV on average, and was usually too narrow."}, "notes": ["HSE06's band edges were sought on its k-mesh, at points where the ground state's bands lie at or near their edges, and where its own levels pointed to a narrower gap. So a place that symmetry doesn't fix is usually taken from those bands, and is only rough.", "Coordinates of k are in the reciprocal axes of the conventional cell."], "values": {"band_gap_eV": 2.55, "gap_type": "indirect", "valence_top_at": "zone-boundary point k = (0, 0, 1)", "conduction_bottom_at": "Γ", "least_direct_gap_eV": 3.55, "least_direct_gap_at": "near k = (0, 0, 0.37)", "band_gap_with_spin_orbit_eV": 2.54}, "structure": {"cell": {"a": 7.434, "b": 7.842, "c": 8.31}, "sites": [["Rb", "2a", 0, 0, 0], ["Na", "2c", 0, 0, 0.5], ["Ag", "4j", 0, 0.5, 0.1752], ["Br", "8k", 0.2338, 0.2036, 0.3156]], "relaxed_in": "r²SCAN+rVV10", "starting_structure": "a calculated one from the Alexandria database"}, "ground_state": {"method": "r²SCAN+rVV10", "program": "dft", "energy_above_hull_meV_per_atom": 57, "band_gap_eV": 1.81, "magnetic_order": "none"}, "notes_on_the_results": {"notes": ["The gap with spin–orbit coupling is HSE06's, less the 0.01 eV that the coupling takes from the gap in r²SCAN on this structure."]}, "run_times": {"this_property": ["HSE06 single point with band energies (8 atoms, 45 k-points, bands at 2 k-points): 40 s on 16 vCPUs (Intel Xeon).", "r²SCAN single point, 2 runs (8 atoms): 12 s (45 k-points) and 27 s (192 k-points) on 4 vCPUs (Intel Xeon).", "r²SCAN single point with band energies, 2 runs (8 atoms, 45 k-points): 12 s (bands at 16 k-points) and 22 s (bands at 51 k-points) on 4 vCPUs (Intel Xeon).", "r²SCAN+SOC single point with band energies (8 atoms, 45 k-points, with a search for the band edges over many further k-points): 49 s on 16 vCPUs (Intel Xeon).", "Together these used 29 vCPU-minutes.", "Of these, the runs added for a study of the band edges with spin–orbit coupling (methods run: r²SCAN, r²SCAN+SOC) used 18 vCPU-minutes.", "A calculation may also rest on runs that weren't added for it."]}}